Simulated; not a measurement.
{"formula": "Mn2AlC", "space_group": "P6_3/mmc", "property": "magnetic ground state among collinear orders", "method": {"name": "r²SCAN", "program": "dft", "known_error": "On metals of V to Ni other than oxides and halides in our tests, it told rightly whether a magnet has a net moment or is an antiferromagnet in 82 of 96, made strong magnets' net moments 14% too large on average, and gave moments to 13 of 22 that have no magnetic order. Its competing phases and elements may have used one too. Put on one zero, their energies agreed within 0.13 meV per atom in nine of ten, but about one magnetic run in fifty ended in another state."}, "notes": ["The moments are spins alone, and a site's is that within a sphere whose radius is about 0.4 of its atom's shortest bond.", "r²SCAN can give a metal moments that are too large, or that the real one lacks, and can choose the wrong order."], "caution": "Some of these results are doubtful; see the notes after them.", "structure": {"cell": {"a": 2.854, "c": 12.805}, "sites": [["Mn", "4f", "1/3", "2/3", 0.5851], ["Al", "2c", "1/3", "2/3", 0.25], ["C", "2a", 0, 0, 0]], "relaxed_in": "r²SCAN", "starting_structure": "a calculated one, made by putting other elements into a structure from the Materials Project or the Crystallography Open Database and relaxing it with the learned potential PET-OMat"}, "values": {"magnetic_order": "antiferromagnetic", "kind_of_order_is_decided_in_this_method": true, "net_moment_μB_per_formula_unit": 0.0, "site_moments_μB": {"Mn": [2.34, -2.34], "C": [0.27, -0.27]}, "list_of_orders": [{"order": "the ground state's order (spins opposed in none of the Mn–Mn pairs at 2.74 Å and all at 4.21 Å)", "energy_meV_per_magnetic_atom": -31}, {"order": "parallel spins", "energy_meV_per_magnetic_atom": 0}, {"order": "spins opposed in half of the Mn–Mn pairs at 2.74 Å and half at 4.21 Å", "energy_meV_per_magnetic_atom": 50}, {"order": "spins opposed in 1/3 of the Mn–Mn pairs at 2.74 Å and none at 4.21 Å", "energy_meV_per_magnetic_atom": 91}, {"order": "spins opposed in all of the Mn–Mn pairs at 2.74 Å and all at 4.21 Å", "energy_meV_per_magnetic_atom": 105}]}, "ground_state": {"method": "r²SCAN", "program": "dft", "energy_above_hull_meV_per_atom": 0}, "notes_on_the_results": {"notes": ["By their coarse meshes of k-points, the list's energies can be several meV off.", "Spins are parallel out to 3.95 Å, and opposed in all of the Mn–Mn pairs at 4.22 Å and in none at 4.87 Å. The spins form (001) layers 2.2 to 4.2 Å apart, two up and two down.", "This is the lowest state found from 15 collinear starts. The list's distances and energies, per Mn, are from rougher runs with fewer k-points, on the structure relaxed from parallel spins. With the two compared states relaxed and with the full k-points, this state lies 31 meV per Mn below parallel spins. The list leaves out further states, from +111 up."]}}